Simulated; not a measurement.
{"formula": "RbGeB3O7", "space_group": "Pna2_1", "property": "effective masses", "method": {"name": "r²SCAN without spin–orbit coupling or phonons, as the bare bands' conductivity masses, averaged over each edge's carriers at 300 K", "program": "The DFT code and BoltzTraP2 26.3.1", "known_error": "We have no test on bands as narrow as its holes', whose masses depend strongly on the functional, and whose real carriers often hop as small polarons, while in our tests the electrons' masses of 12 semiconductors were 8% off HSE06's."}, "notes": ["A carrier's mass is the harmonic mean over directions.", "The distance to the next band is the least at one k-point, among the states within 0.1 eV of the edge.", "A density-of-states mass gives the effective density of states at 300 K, and can lie under the conductivity mass where a band isn't parabolic.", "The remaining notes are on the crystal's structure and ground state.", "The gap in r²SCAN is typically 20 to 30% too narrow, by our tests."], "values": {"electron_mass_mₑ": 0.6, "electron_masses_by_direction_mₑ": {"along a": 0.53, "along b": 0.61, "along c": 0.7}, "electron_density_of_states_mass_mₑ": 0.6, "effective_density_of_conduction_states_at_300_K_per_cm3": 1.2e+19, "conduction_bottom_at": "Γ", "distance_to_the_next_conduction_band_eV": 0.99, "hole_mass_mₑ": 11, "hole_masses_by_direction_mₑ": {"along a": 8.8, "along b": 11, "along c": 13}, "hole_density_of_states_mass_mₑ": 7.2, "effective_density_of_valence_states_at_300_K_per_cm3": 4.8e+20, "valence_top_at": "Γ", "distance_to_the_next_valence_band_eV": 0.0}, "structure": {"cell": {"a": 9.402, "b": 9.477, "c": 6.974}, "sites": [["Rb", "4a", 0.0166, 0.1729, 0], ["Ge", "4a", 0.241, 0.6007, 0.0175], ["B", "4a", 0.026, 0.2756, 0.5524], ["B", "4a", 0.1506, 0.4254, 0.3113], ["B", "4a", 0.1763, 0.4829, 0.6427], ["O", "4a", 0.0616, 0.3187, 0.3554], ["O", "4a", 0.0861, 0.1353, 0.5916], ["O", "4a", 0.0846, 0.3799, 0.6922], ["O", "4a", 0.1273, 0.7374, 0.0771], ["O", "4a", 0.1916, 0.4385, 0.1229], ["O", "4a", 0.2037, 0.5151, 0.4503], ["O", "4a", 0.2511, 0.0669, 0.2691]], "relaxed_in": "r²SCAN", "starting_structure": "a measured one from the Crystallography Open Database"}, "ground_state": {"method": "r²SCAN", "program": "dft", "energy_above_hull_meV_per_atom": 0, "magnetic_order": "none"}, "run_times": {"this_property": ["r²SCAN single point with band energies, 5 runs (48 atoms, 16 k-points): from 22 s (bands at 24 k-points) to 4.5 min (bands at 320 k-points) on 16 vCPUs (AMD EPYC), summing to 11 min.", "BoltzTraP2, band interpolation and Boltzmann transport (48 atoms, 8 bands, 271 irreducible k-points): 3 s on 4 vCPUs (AMD EPYC).", "Together these used 3.0 vCPU-hours."]}}